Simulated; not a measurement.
{"material": "amorphous SiO₂/largely crystalline HfO₂ with an oxide layer of 50% B and 50% Mg", "family": "dipole layers between amorphous silica and largely crystalline hafnia", "design": {"dopant": "Mg", "codopant": "B", "share": 50}, "added_cations_1e14_per_cm2": {"B": 3.63, "Mg": 3.63}, "method": "Learned potentials made this structure. NEP89 quenched the two films, and PET-MAD relaxed them, and then, with every mass set to 25 u, melted the middle of the stack at 5000 K, held it at 3200 K for 4.5 ps, cooled it to 1400 K in 9 ps and then to 100 K, and relaxed it. r²SCAN at 500 eV (PAW, Γ point, dipole correction) then relaxed it for up to 12 steps, towards 0.12 eV/Å. Atoms tagged 0 stayed where the potentials put them, and those tagged 2 moved as one body. The undoped stacks' and crystalline oxides' values were calculated beforehand in the DFT code, with the same PAW files. A threshold shift is the vacuum step of a blank, which is the same stack with a layer of HfO₂, less this stack's.", "check_against_measurements": "This method missed its check: for six elements, differences between mean shifts were 0.32 V off, where 0.25 was allowed and predicting no change gives 0.44. That supports a large change's direction, and not its size. The other quantities are unchecked.", "limits": "There is no silicon channel, gate metal or fixed charge, and the layer was put at the interface by hand. The potentials have no explicit long-range electrostatics. PET-MAD's energies favour large dipoles more than r²SCAN's do, so it probably exaggerates differences between layers. The slab's free faces can set its gap. The melt's height is fixed by an assumed volume for each oxide, which the added thickness mostly repeats.", "note": "This is one small glass. Its step scatters from glass to glass by 0.6 to 1.2 V, depending on the layer, so only the mean of many is a prediction. A state's shares are as the DFT code divides it among the atoms, and another division would give other shares.", "zero_of_the_shifts": "The blank only adds HfO₂ to HfO₂, which should shift nothing, yet its vacuum step lies 0.26 ± 0.05 V from that of the stack with no layer, for an unknown cause. So the zero of these shifts is unsure by about that much, and those from the blank were mostly more negative than the measured ones. This layer's mean shift is negative from the blank and positive from the stack with no layer, so the calculation doesn't show which way it moves a threshold.", "threshold_shift_of_all_cells_V": {"mean": -0.23, "standard_error": 0.079, "cells": 127, "mean_from_the_stack_with_no_layer": 0.039}, "r2SCAN": {"vacuum_step_hafnia_less_silica_eV": -1.455, "slab_gap_eV": 3.75, "highest_filled_state_shares": {"Si": 0.04, "O": 0.94, "Hf": 0.0, "B": 0.0, "Mg": 0.01}, "lowest_empty_state_shares": {"Si": 0.0, "O": 0.41, "Hf": 0.58, "B": 0.0, "Mg": 0.01}, "threshold_shift_V": -0.397, "largest_force_left_eV_per_angstrom": 0.075, "dopants": {"B": {"effective_coordination_number": 2.95, "oxygen_bond_angstrom": 1.37, "share_of_its_oxygens_on_Si": 0.4, "share_of_its_oxygens_on_Hf": 0.4}, "Mg": {"effective_coordination_number": 3.9, "oxygen_bond_angstrom": 2.006, "share_of_its_oxygens_on_Si": 0.53, "share_of_its_oxygens_on_Hf": 0.4}}, "Si_O_Si_bridges": 41, "oxygens_on_one_Si": 14, "O_O_bonds": 0}, "structure_from_the_learned_potentials": {"cell_angstrom": [10.5, 10.5, 28.0], "elements": "Si Si Si O O O O O Si O O O O O O O O O Si O Si O O O Si O O O O O Si O Si O O Si Si O Si Si Si O O O Si O O O Si O O Si O Si Si O O O O O O O O Si O O O Si Si O Si Si Hf O O Hf Hf O Hf O O O O O O Hf O Hf O Hf Hf O O Hf Hf O O O O Hf O O Hf O O O O Hf Hf Hf O Hf O O O O O Hf O O O O O Hf O Hf Hf O Hf O O O Hf O Hf O O O O O Hf O O O O O O O O B O O B O Mg O O Mg B Mg B Mg", "tags": "101000110010010110110100101010110101100011110110011011010001100101011000122122212221121222221212122211121121112211112121112121221111222221211121111111111111111111", "positions_angstrom": [[4.125, 9.84, 13.002], [5.356, 6.507, 5.737], [5.517, 1.64, 9.103], [4.18, 5.397, 5.576], [1.628, 4.806, 5.505], [1.114, 8.47, 7.671], [5.01, 2.667, 10.248], [7.991, 6.459, 12.586], [8.049, 5.33, 5.949], [6.78, 2.412, 8.402], [1.528, 3.902, 13.734], [6.089, 2.103, 5.885], [2.906, 4.525, 7.8], [3.728, 3.737, 12.248], [0.042, 10.028, 5.873], [8.617, 3.05, 11.436], [3.342, 9.225, 14.231], [6.75, 5.894, 5.144], [2.901, 5.599, 9.046], [5.092, 9.065, 11.918], [1.043, 8.726, 6.079], [5.618, 8.12, 9.568], [2.514, 9.02, 5.52], [9.442, 9.755, 8.205], [0.225, 1.693, 9.394], [4.476, 9.098, 7.423], [2.877, 10.31, 11.94], [7.927, 3.803, 6.458], [0.501, 1.612, 13.634], [8.487, 1.21, 6.654], [9.632, 4.035, 10.615], [1.583, 1.205, 10.191], [0.017, 8.71, 8.829], [10.481, 4.854, 11.694], [3.513, 2.834, 5.864], [2.852, 4.662, 13.264], [1.114, 2.701, 14.695], [0.571, 7.324, 5.419], [4.574, 1.642, 6.237], [4.758, 7.742, 8.257], [4.738, 4.054, 11.029], [9.456, 1.002, 10.003], [5.878, 0.259, 9.899], [2.434, 2.025, 15.353], [0.358, 5.767, 5.858], [0.139, 3.289, 9.611], [0.966, 9.207, 10.046], [5.62, 6.753, 7.32], [9.351, 6.058, 8.384], [1.583, 5.887, 9.947], [8.861, 5.09, 9.598], [4.083, 9.208, 5.843], [4.102, 5.121, 10.012], [1.015, 6.118, 11.506], [9.804, 0.37, 7.077], [9.596, 7.436, 9.246], [4.896, 7.964, 5.118], [0.142, 5.61, 7.478], [4.504, 1.344, 7.841], [7.622, 9.153, 11.073], [6.06, 4.779, 11.651], [0.369, 1.413, 7.781], [4.37, 0.25, 5.419], [7.019, 5.211, 12.882], [9.456, 5.36, 5.122], [0.18, 7.418, 11.817], [3.315, 7.041, 8.424], [1.51, 10.355, 11.068], [6.057, 9.289, 10.621], [8.207, 6.273, 7.27], [3.06, 4.377, 6.177], [7.349, 2.369, 6.866], [6.118, 7.782, 17.252], [9.777, 5.226, 22.826], [6.28, 8.033, 22.881], [8.15, 10.448, 18.664], [1.03, 9.184, 22.45], [9.779, 10.476, 22.827], [8.028, 3.934, 22.455], [0.307, 9.897, 14.485], [1.029, 7.714, 21.06], [1.027, 5.19, 20.868], [2.778, 5.226, 22.821], [4.67, 1.148, 17.247], [0.206, 10.342, 12.154], [2.779, 1.35, 21.351], [2.511, 9.024, 18.966], [8.031, 9.183, 22.454], [6.276, 2.784, 22.882], [6.278, 1.347, 21.357], [1.028, 3.934, 22.449], [8.026, 2.463, 21.068], [9.67, 9.217, 18.296], [2.78, 6.6, 21.351], [7.79, 5.185, 18.677], [4.537, 10.44, 20.869], [6.532, 9.144, 18.627], [2.78, 8.036, 22.877], [4.534, 5.19, 20.87], [4.529, 3.934, 22.452], [6.187, 3.157, 15.669], [1.581, 0.405, 17.099], [0.818, 10.242, 18.776], [8.029, 7.713, 21.065], [10.487, 3.145, 15.728], [0.358, 5.971, 16.302], [8.028, 5.187, 20.871], [5.314, 4.899, 15.668], [2.825, 7.596, 17.672], [2.774, 2.158, 17.347], [4.531, 7.714, 21.063], [9.776, 1.348, 21.354], [2.894, 6.268, 19.155], [8.426, 3.552, 17.69], [6.2, 3.856, 18.947], [6.127, 6.477, 19.183], [8.028, 10.438, 20.872], [7.025, 0.136, 14.744], [6.278, 5.224, 22.828], [7.107, 6.03, 16.83], [6.307, 5.864, 14.213], [6.728, 8.723, 15.576], [1.027, 10.439, 20.867], [6.351, 2.421, 17.48], [9.782, 8.036, 22.878], [4.561, 10.333, 18.754], [4.532, 9.184, 22.452], [1.026, 2.463, 21.06], [10.373, 4.3, 17.365], [9.776, 1.108, 19.226], [6.322, 1.106, 19.212], [7.497, 0.754, 16.72], [6.28, 6.598, 21.355], [4.529, 2.465, 21.062], [9.778, 6.599, 21.353], [6.279, 10.474, 22.83], [2.78, 10.477, 22.82], [7.983, 1.44, 13.117], [2.777, 2.786, 22.875], [2.917, 1.143, 19.211], [4.56, 5.109, 18.816], [1.506, 3.496, 18.04], [9.779, 2.786, 22.879], [4.344, 8.857, 17.28], [9.791, 7.797, 15.165], [9.666, 5.711, 18.79], [8.557, 9.37, 13.944], [1.42, 8.082, 16.278], [4.243, 3.737, 17.356], [0.339, 0.326, 13.42], [4.497, 6.355, 17.054], [3.73, 4.984, 14.568], [0.37, 7.24, 15.933], [7.693, 3.826, 13.44], [8.655, 0.318, 11.52], [2.32, 5.969, 12.478], [5.346, 0.26, 13.762], [8.85, 7.552, 11.263], [9.738, 9.02, 14.524], [7.72, 7.362, 14.424], [8.107, 2.761, 12.7], [2.1, 9.931, 15.473]]}, "structure_after_r2SCAN": {"cell_angstrom": [10.5, 10.5, 28.0], "elements": "Si Si Si O O O O O Si O O O O O O O O O Si O Si O O O Si O O O O O Si O Si O O Si Si O Si Si Si O O O Si O O O Si O O Si O Si Si O O O O O O O O Si O O O Si Si O Si Si Hf O O Hf Hf O Hf O O O O O O Hf O Hf O Hf Hf O O Hf Hf O O O O Hf O O Hf O O O O Hf Hf Hf O Hf O O O O O Hf O O O O O Hf O Hf Hf O Hf O O O Hf O Hf O O O O O Hf O O O O O O O O B O O B O Mg O O Mg B Mg B Mg", "tags": "101000110010010110110100101010110101100011110110011011010001100101011000122122212221121222221212122211121121112211112121112121221111222221211121111111111111111111", "positions_angstrom": [[4.019, 9.85, 12.961], [5.356, 6.507, 5.737], [5.507, 1.646, 9.094], [4.18, 5.397, 5.576], [1.628, 4.806, 5.505], [1.114, 8.47, 7.671], [4.952, 2.65, 10.226], [7.843, 6.484, 12.517], [8.049, 5.33, 5.949], [6.78, 2.412, 8.402], [1.346, 3.916, 13.6], [6.089, 2.103, 5.885], [2.906, 4.525, 7.8], [3.603, 3.705, 12.202], [0.042, 10.028, 5.873], [8.567, 3.058, 11.414], [3.234, 9.185, 14.161], [6.75, 5.894, 5.144], [2.86, 5.611, 9.031], [5.028, 9.088, 11.902], [1.043, 8.726, 6.079], [5.594, 8.114, 9.58], [2.514, 9.02, 5.52], [9.442, 9.755, 8.205], [0.179, 1.732, 9.372], [4.476, 9.098, 7.423], [2.801, 10.35, 11.914], [7.927, 3.803, 6.458], [0.242, 1.626, 13.594], [8.487, 1.21, 6.654], [9.567, 4.055, 10.587], [1.511, 1.254, 10.205], [0.017, 8.71, 8.829], [10.393, 4.913, 11.648], [3.513, 2.834, 5.864], [2.706, 4.648, 13.18], [0.874, 2.761, 14.59], [0.571, 7.324, 5.419], [4.574, 1.642, 6.237], [4.758, 7.742, 8.257], [4.644, 4.023, 11.008], [9.386, 1.047, 9.934], [5.869, 0.272, 9.902], [2.187, 2.103, 15.262], [0.358, 5.767, 5.858], [0.09, 3.328, 9.586], [0.965, 9.222, 10.032], [5.62, 6.753, 7.32], [9.351, 6.058, 8.384], [1.517, 5.922, 9.896], [8.792, 5.098, 9.571], [4.083, 9.208, 5.843], [4.031, 5.12, 10.02], [0.94, 6.165, 11.448], [9.804, 0.37, 7.077], [9.588, 7.439, 9.235], [4.896, 7.964, 5.118], [0.142, 5.61, 7.478], [4.504, 1.344, 7.841], [7.569, 9.166, 11.064], [5.979, 4.712, 11.623], [0.369, 1.413, 7.781], [4.37, 0.25, 5.419], [6.916, 5.208, 12.834], [9.456, 5.36, 5.122], [0.106, 7.459, 11.788], [3.315, 7.041, 8.424], [1.436, 10.39, 11.05], [6.009, 9.297, 10.614], [8.207, 6.273, 7.27], [3.06, 4.377, 6.177], [7.349, 2.369, 6.866], [5.807, 7.757, 17.121], [9.447, 5.149, 22.702], [5.95, 7.956, 22.757], [7.866, 10.39, 18.552], [0.7, 9.107, 22.326], [9.449, 10.399, 22.703], [7.698, 3.857, 22.331], [0.12, 9.881, 14.402], [0.699, 7.637, 20.936], [0.697, 5.113, 20.744], [2.448, 5.15, 22.698], [4.378, 1.084, 17.13], [0.104, 10.363, 12.09], [2.449, 1.274, 21.228], [2.141, 8.93, 18.838], [7.701, 9.106, 22.331], [5.946, 2.707, 22.758], [5.948, 1.27, 21.233], [0.698, 3.857, 22.326], [7.696, 2.386, 20.944], [9.388, 9.196, 18.116], [2.45, 6.523, 21.228], [7.494, 5.146, 18.574], [4.207, 10.363, 20.745], [6.243, 9.095, 18.491], [2.45, 7.96, 22.753], [4.204, 5.114, 20.746], [4.199, 3.857, 22.328], [5.951, 3.109, 15.568], [1.331, 0.37, 16.947], [0.535, 10.222, 18.629], [7.699, 7.636, 20.942], [10.231, 3.243, 15.588], [0.144, 5.979, 16.278], [7.698, 5.11, 20.748], [5.133, 4.874, 15.58], [2.507, 7.504, 17.57], [2.501, 2.134, 17.234], [4.201, 7.638, 20.94], [9.446, 1.271, 21.23], [2.581, 6.184, 19.041], [8.17, 3.532, 17.602], [5.914, 3.811, 18.848], [5.809, 6.43, 19.068], [7.698, 10.361, 20.748], [6.85, 0.17, 14.682], [5.948, 5.147, 22.705], [6.79, 5.982, 16.729], [6.14, 5.848, 14.128], [6.474, 8.728, 15.478], [0.697, 10.362, 20.744], [6.034, 2.383, 17.393], [9.452, 7.959, 22.754], [4.257, 10.283, 18.635], [4.202, 9.107, 22.328], [0.696, 2.386, 20.937], [10.103, 4.288, 17.292], [9.463, 1.058, 19.106], [6.004, 1.045, 19.096], [7.244, 0.743, 16.637], [5.95, 6.521, 21.232], [4.199, 2.388, 20.938], [9.448, 6.522, 21.23], [5.949, 10.397, 22.707], [2.45, 10.4, 22.696], [7.829, 1.463, 13.052], [2.447, 2.709, 22.752], [2.593, 1.07, 19.084], [4.261, 5.06, 18.703], [1.211, 3.434, 17.962], [9.449, 2.709, 22.755], [4.023, 8.793, 17.205], [9.576, 7.769, 15.048], [9.355, 5.712, 18.7], [8.361, 9.389, 13.891], [1.204, 8.059, 16.115], [3.992, 3.669, 17.252], [0.154, 0.338, 13.361], [4.204, 6.301, 16.947], [3.541, 4.969, 14.505], [0.144, 7.222, 15.82], [7.642, 3.86, 13.412], [8.51, 0.394, 11.417], [2.242, 5.985, 12.408], [5.174, 0.323, 13.719], [8.777, 7.556, 11.226], [9.546, 9.012, 14.44], [7.482, 7.422, 14.296], [8.018, 2.784, 12.667], [1.931, 9.827, 15.378]]}, "run_times": ["melt and quench of 2 cells with the learned potential PET-MAD, 64 runs (162 atoms): 2,674 to 4,575 s each on 4 vCPUs (AMD EPYC, Intel Xeon).", "r²SCAN relaxation, 128 runs (162 atoms): 99 to 1,332 s each on 16 vCPUs (AMD EPYC, Intel Xeon).", "HSE06 single point, 4 runs (162 atoms): 365 to 832 s each on 16 vCPUs (AMD EPYC, Intel Xeon)."]}